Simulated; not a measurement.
{"formula": "La4Ni2InGe4", "space_group": "C2/m", "property": "Bader charges", "method": {"name": "r²SCAN, with Bader's analysis of the density", "program": "our DFT code", "known_error": "In our tests on over 100 crystals, our DFT code's and VASP's mean charges of an element differed by 0.01 e in the median, and by about 0.3 e at most, in perchlorates, where our DFT code's match a calculation with all the electrons."}, "notes": ["Sites are numbered by element in the order of the structure's list, and are given only where an element's atoms differ by 0.05 e or more.", "A Bader charge is not an oxidation state: in a salt it's usually smaller, and in an alloy it also counts how the atoms share the space.", "Our own script averages the atoms' charges, and gives any maximum of the density on a bond between two like atoms of a non-metal or metalloid to those atoms.", "Electrons between the atoms, as in an electride, count as an atom's unless the density has a maximum there."], "values": {"mean_charges_e": {"La": 1.38, "Ni": -0.53, "In": -0.59, "Ge": -0.97}, "charges_of_unlike_sites_e": {"La1": 1.35, "La2": 1.41, "Ge1": -1.01, "Ge2": -0.92}, "mean_basin_volumes_Å3": {"La": 22.9, "Ni": 16.4, "In": 30.8, "Ge": 23.8}}, "structure": {"cell": {"a": 16.268, "b": 4.395, "c": 7.368, "beta": 107.97}, "sites": [["La", "4i", 0.3444, 0, 0.0588], ["La", "4i", 0.406, 0, 0.6162], ["Ni", "4i", 0.2112, 0, 0.652], ["In", "2a", 0, 0, 0], ["Ge", "4i", 0.0632, 0, 0.6558], ["Ge", "4i", 0.2165, 0, 0.3019]], "relaxed_in": "r²SCAN", "starting_structure": "a calculated one, made by putting other elements into a structure from the Materials Project or the Crystallography Open Database and relaxing it with the learned potential PET-OMat"}, "ground_state": {"method": "r²SCAN", "program": "our DFT code", "energy_above_hull_meV_per_atom": 22, "magnetic_order": "none"}, "run_times": {"this_property": ["Our DFT code, r²SCAN single point with Bader charges (11 atoms, 432 k-points): 33 s on 16 vCPUs (AMD EPYC)."]}}